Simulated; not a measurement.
{"formula": "Ni2VBO6", "space_group": "Pnma", "property": "electric field gradients and quadrupole couplings", "method": {"name": "r²SCAN+U (U = 2.4 eV on Ni and 1 eV on V)", "program": "our DFT code", "known_error": "In our tests on 74 crystals, none a known magnet or with a U, 83 quadrupole couplings lay typically 10% from the measured ones, but small ones can be far off, and in four salts with nearly degenerate d orbitals Fe's Mössbauer splittings were mostly 1.6 to 3 times too large."}, "notes": ["The gradients are for atoms at rest. Vzz is the tensor's principal value of largest size. A coupling is the size of eQVzz/h, for the isotope's tabulated quadrupole moment Q (Stone, IAEA, INDC(NDS)-0833, 2021). A site's number counts its element's sites in the structure's order.", "The gradient at Ni is less sure than the known error says. In our repeats of gradients over 0.3 × 10²¹ V/m² that passed our other checks, our DFT code's and VASP's sizes differed by over a quarter at 17 of 48 sites of Ni and 12 of 44 of Ir, against 4% of all others.", "The gradients are those of the magnetic state, whose order, uneven filling of the orbitals or slight distortion can give a site a gradient or an asymmetry that the structure's symmetry forbids. Where it makes a site's atoms differ, the largest is given. An NQR line leaves out the hyperfine field of that order, which would split it.", "The remaining notes are on the crystal's structure and ground state.", "In our tests on oxides of divalent Mn or Ni, the gap in r²SCAN with a U was mostly too narrow, by up to 1.8 eV.", "r²SCAN+U can choose the wrong magnetic order, or give one to a crystal that really has none."], "caution": "Some of these results are doubtful; see the notes after them.", "values": {"sites": {"Ni": {"Vzz_1e21_V_per_m2": 1.68, "asymmetry": 0.2, "isotope": "61Ni", "quadrupole_coupling_size_MHz": 6.6, "highest_NQR_line_MHz": 3.32}, "V": {"Vzz_1e21_V_per_m2": -6.54, "asymmetry": 0.98, "isotope": "51V", "quadrupole_coupling_size_MHz": 8.23, "highest_NQR_line_MHz": 1.58}, "B": {"Vzz_1e21_V_per_m2": 0.74, "asymmetry": 0.8, "Vzz_axis": "towards a neighbouring O", "isotope": "11B", "quadrupole_coupling_size_MHz": 0.721, "highest_NQR_line_MHz": 0.397}, "O1": {"Vzz_1e21_V_per_m2": 5.08, "asymmetry": 0.71, "isotope": "17O", "quadrupole_coupling_size_MHz": 3.14, "highest_NQR_line_MHz": 0.873}, "O2": {"Vzz_1e21_V_per_m2": 5.35, "asymmetry": 0.23, "isotope": "17O", "quadrupole_coupling_size_MHz": 3.31, "highest_NQR_line_MHz": 0.983}, "O3": {"Vzz_1e21_V_per_m2": -3.4, "asymmetry": 0.72, "isotope": "17O", "quadrupole_coupling_size_MHz": 2.1, "highest_NQR_line_MHz": 0.583}, "O4": {"Vzz_1e21_V_per_m2": 3.21, "asymmetry": 0.68, "isotope": "17O", "quadrupole_coupling_size_MHz": 1.98, "highest_NQR_line_MHz": 0.554}}}, "structure": {"cell": {"a": 9.746, "b": 8.52, "c": 4.401}, "sites": [["Ni", "8d", 0.1347, 0.0708, 0.0165], ["V", "4c", 0.4185, 0.25, 0.0309], ["B", "4c", 0.2283, 0.25, 0.588], ["O", "4c", 0.0786, 0.25, 0.7133], ["O", "4c", 0.228, 0.25, 0.2634], ["O", "8d", 0.0401, 0.5921, 0.7442], ["O", "8d", 0.2039, 0.6159, 0.2417]], "relaxed_in": "r²SCAN+U (U = 2.4 eV on Ni and 1 eV on V)", "starting_structure": "a guess, made by putting other elements into another crystal's structure, and relaxing or resizing it with learned potentials"}, "ground_state": {"method": "r²SCAN+U", "program": "our DFT code", "energy_above_hull_meV_per_atom": 6, "magnetic_order": "antiferromagnetic"}, "notes_on_the_results": {"notes": ["By Löwdin's projections, B's p orbital along the axis of Vzz holds 0.58 electrons, and the two across it 0.61 each on average. These counts move charge from anions to cations, so they compare only between sites with like neighbours, and to about 0.03 electron. In our tests an imbalance of under 0.2 electron followed the gradient poorly.", "Where the asymmetry is near 1, Vzz's sign and axis say little."]}, "run_times": {"this_property": ["Our DFT code, r²SCAN+U single point with electric field gradients (40 atoms, 108 k-points, spin-polarised): 76 s on 16 vCPUs (AMD EPYC).", "Our DFT code, r²SCAN+U single point (40 atoms, 108 k-points, spin-polarised): 89 s on 16 vCPUs (AMD EPYC).", "Together these used 44 vCPU-minutes."]}}